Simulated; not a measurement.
{"series": "4 layers of InSe, stacked as AbbA BccB CaaC AbbA", "what_changes": "the density of added electrons", "about": "These values are gathered from the members' own records, and the series may have further members that aren't given here. A pair of members is compared in the methods that have both. The methods disagree on it if two put it in opposite orders, each by more than any stated margin, and it's otherwise too close to tell if one is within that margin. Signs are counted likewise. A percentage is null where the mean size is within the margin. Agreement between methods doesn't show that they're right.", "quantities": [{"quantity": "the potential's step in the stack, in mV", "methods_and_checks": ["Plane-wave PAW DFT in VASP, for free-standing layers with static nuclei, each in its method's own structure. Each layer's type of structure is assumed, and it may never have been made in that form. A stacking's letters are its planes' sites from the bottom, with capitals for the anions and a space between layers. A step is the electrostatic potential in the vacuum above less that below. With carriers, r²SCAN+rVV10's steps are 38% off those measured in bilayers over one gate, and mostly too high. The atoms are held."], "members": [{"member": "−3×10¹³ electrons/cm²", "r²SCAN+rVV10": -6.7, "rev-vdW-DF2": -19.1, "rev-vdW-DF2 with spin–orbit coupling": -18.8, "LDA": -29.1}, {"member": "−1×10¹³ electrons/cm²", "r²SCAN+rVV10": -4.3, "rev-vdW-DF2": -20.8, "rev-vdW-DF2 with spin–orbit coupling": -20.9, "LDA": -33.1}, {"member": "−0.3×10¹³ electrons/cm²", "r²SCAN+rVV10": -2.9, "rev-vdW-DF2": -21.7, "rev-vdW-DF2 with spin–orbit coupling": -22.2, "LDA": -35.1}, {"member": "0×10¹³ electrons/cm²", "r²SCAN+rVV10": -2.1, "rev-vdW-DF2": -22.2, "rev-vdW-DF2 with spin–orbit coupling": -22.8, "LDA": -36.0}, {"member": "+0.3×10¹³ electrons/cm²", "r²SCAN+rVV10": -5.2, "rev-vdW-DF2": -25.4, "rev-vdW-DF2 with spin–orbit coupling": -25.9, "LDA": -39.1}, {"member": "+1×10¹³ electrons/cm²", "r²SCAN+rVV10": -10.4, "rev-vdW-DF2": -30.5, "rev-vdW-DF2 with spin–orbit coupling": -30.5, "LDA": -43.8}, {"member": "+3×10¹³ electrons/cm²", "r²SCAN+rVV10": -15.3, "rev-vdW-DF2": -34.9, "rev-vdW-DF2 with spin–orbit coupling": -34.1, "LDA": -46.8}], "agreement": {"margin": 0.5, "all methods": {"on_each_member's_sign": {"agree": 7, "disagree": 0}, "on_each_pair's_order": {"agree": 14, "disagree": 7}}, "rev-vdW-DF2 against r²SCAN+rVV10": {"on_each_member's_sign": {"agree": 7, "disagree": 0}, "on_each_pair's_order": {"agree": 14, "disagree": 6, "too_close_to_tell": 1}, "mean_difference": -18.2, "mean_absolute_difference_as_percent_of_the_mean_size": 272.3, "mean_absolute_difference_in_changes_between_members_as_percent_of_their_mean_size": 56.0}, "rev-vdW-DF2 with spin–orbit coupling against r²SCAN+rVV10": {"on_each_member's_sign": {"agree": 7, "disagree": 0}, "on_each_pair's_order": {"agree": 14, "disagree": 7}, "mean_difference": -18.3, "mean_absolute_difference_as_percent_of_the_mean_size": 273.6, "mean_absolute_difference_in_changes_between_members_as_percent_of_their_mean_size": 61.9}, "LDA against r²SCAN+rVV10": {"on_each_member's_sign": {"agree": 7, "disagree": 0}, "on_each_pair's_order": {"agree": 14, "disagree": 7}, "mean_difference": -30.9, "mean_absolute_difference_as_percent_of_the_mean_size": 460.8, "mean_absolute_difference_in_changes_between_members_as_percent_of_their_mean_size": 81.8}}}]}